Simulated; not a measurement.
{"formula": "KNaPaF6", "space_group": "P-3", "property": "refractive index and optical absorption", "method": {"name": "r²SCAN by independent particles, moved to HSE06's gap, without excitons, local fields, phonons or spin–orbit coupling", "program": "dft", "known_error": "We have no test on magnets, and in our tests on 54 other crystals with direct gaps over 1.2 eV, it missed the refractive index measured below the gap by 3% on average."}, "notes": ["Spin–orbit coupling, which is left out, splits a partly filled f shell, and may change the gap and this spectrum markedly.", "The onsets share the error of HSE06's gap. We have no test on such magnets, and in our tests on four magnetic dioxides of actinides HSE06 missed the measured gap by 0.3 eV on average.", "Coordinates of k are in the reciprocal axes of the conventional cell.", "The remaining notes are on the crystal's structure and ground state.", "Few compounds of Pa have been made, so a missing competing phase is likelier than usual.", "A partly filled 5f shell has several states in r²SCAN, and a calculation can end in one that is up to 0.1 eV per atom above the lowest, with another gap and another ranking of the magnetic orders.", "r²SCAN puts the filled 5f levels of protactinium too high and the empty ones too low, so the real gap may be much wider than r²SCAN's, as it was by 1.5 to 2 eV in our tests of three dioxides.", "With spin–orbit coupling a gap in r²SCAN is usually too narrow, so it needn't be nearer the real one than the gap without.", "r²SCAN can choose the wrong magnetic order, or give one to a crystal that really has none."], "caution": "Some of these results are doubtful; see the notes after them.", "structure": {"cell": {"a": 6.248, "c": 7.808}, "sites": [["K", "2d", "1/3", "2/3", 0.1136], ["Na", "2c", 0, 0, 0.2743], ["Pa", "2d", "1/3", "2/3", 0.6261], ["F", "6g", 0.077, 0.389, 0.4018], ["F", "6g", 0.1102, 0.3815, 0.824]], "relaxed_in": "r²SCAN", "starting_structure": "a guess, made by putting other elements into another crystal's structure, and relaxing or resizing it with learned potentials"}, "values": {"refractive_index_at_long_wavelengths": 1.49, "electronic_permittivity": 2.22, "refractive_index_at_589_nm": 1.5, "refractive_index_at_589_nm_by_polarisation": {"across c": 1.49, "along c": 1.51}, "birefringence_at_long_wavelengths": 0.012, "birefringence_at_589_nm": 0.012, "abbe_number": 79, "onset_of_direct_absorption_at_1_per_μm_eV": 4.12, "onset_above_band_gap_eV": 0.7, "onset_of_direct_absorption_at_10_per_μm_eV": 7.08, "direct_absorption_at_589_nm_per_μm": 0, "efficiency_of_an_ideal_solar_cell_0.5_μm_thick_by_direct_absorption_percent": 0.2}, "ground_state": {"method": "r²SCAN", "program": "dft", "energy_above_hull_meV_per_atom": 0, "magnetic_order": "antiferromagnetic"}, "notes_on_the_results": {"notes": ["Every transition is moved up by 2.29 eV, which makes the least direct gap 3.43 eV, as in HSE06. That is also its band gap, to within 0.02 eV.", "The transition across r²SCAN's least direct gap, at a point near k = (0.33, 0.33, 0.44), is forbidden or nearly so: its Kane energy 2|p|²/m is under 0.01 eV. No transition at that point up to 3.0 eV higher has a mean Kane energy of 1 eV.", "Direct absorption that is under 1 per μm, but can still matter in a thick piece, begins at the least direct gap of 3.43 eV.", "Some polarisation reaches 1 per μm at 3.55 eV, but from 3.57 to 4.00 eV none does, and only at 4.12 eV do they all. By axis, it is first reached at 3.55 eV across c and 4.01 eV along c. In between, the strongest absorption falls back to 0.00 per μm, at 3.73 eV.", "Up to 10 eV, the mean ε₂, smoothed by 0.1 eV, has peaks of 0.13 at 4.9 eV, 0.54 at 7.1 eV and 1.6 at 9.6 eV.", "The shift exceeds the gap that it corrects, so the strength of the absorption near the edge is uncertain. Where that absorption is strong, the index is uncertain too, even at long wavelengths. In a magnet one shift for all transitions is crude, and those within an ion's own shell, which colour many such crystals, are missing. With Pa, spin–orbit coupling could lower the edge by anything from almost nothing to about 1.2 eV, and no value from this spectrum is corrected for that. If p, d or f levels of Pa form a band edge, spin–orbit coupling mixes them, which can brighten a weak or forbidden transition, though not one that parity forbids, and can shrink the spread between polarisations. r²SCAN misplaces the f levels of Pa, so the transitions from or to them are unreliable.", "A weaker band lies below the main absorption, and the onset at 1 per μm may be either's.", "The remaining notes are on the crystal's structure and ground state.", "The ground state's moments on protactinium are the spins alone, without the orbital moments that spin–orbit coupling brings. The real moments on protactinium, and their order, may be quite different, or they may vanish."]}, "run_times": {"this_property": ["HSE06 single point with band energies, 2 runs (18 atoms, 36 k-points, bands at 4 k-points, spin-polarised): 2.3 to 5.1 min each on 16 vCPUs.", "PBEsol+U single point, 2 runs (18 atoms, 12 k-points, spin-polarised): 16 to 20 s each on 4 vCPUs (Intel Xeon).", "PBEsol+U search for the lowest filling of the orbitals (18 atoms, 12 k-points, spin-polarised, light settings): 1.9 min on 4 vCPUs (Intel Xeon).", "r²SCAN single point with independent-particle optics, 2 runs (18 atoms, 144 k-points, spin-polarised): 23 s (1 k-point for the optics, 48 empty bands) and 12 min (80 empty bands, k·p interpolation between the k-points) on 16 vCPUs.", "Together these used 5.4 vCPU-hours."]}}